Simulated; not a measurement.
{"subject": "Diffusion of one Mo adatom on monolayer 1T-ZrS₂", "series": ["Adatoms on monolayer 1T-ZrS₂, in which the adatom changes", "Mo adatoms on free-standing monolayers, in which the monolayer changes"], "substrate": "The cell has Zr₁₆S₃₂ and one adatom, in 14.71 × 14.71 Å at 60°, and is 18.4 Å high. The sheet is free-standing, with no atom held, and its unstrained r²SCAN+rVV10 lattice constant is 3.678 Å. The clean slab was relaxed in each semilocal method, also from one random shake, which found nothing lower by over 0.02 eV.", "method": {"r²SCAN+rVV10": "Plane-wave PAW in the DFT code, with a cutoff of 450 eV (the middle of a smooth one), 2 × 2 k-points centred on Γ, Gaussian smearing of 0.01 eV extrapolated to zero, and a dipole correction. Spin is collinear, with a free moment. Each site and saddle is converged to 0.03 eV/Å on DFT's own forces, and each saddle's DFT curvature along its path is negative or nearly zero, unless a doubt says otherwise. Forces had an SCF tolerance of 1e-6 eV an atom, which is looser than the default. Each energy had the default, and the program's search for lower electronic states.", "rev-vdW-DF2": "Converged in the same way at its own lattice constant (-0.4%), with a cutoff of 420 eV. Its points began at r²SCAN+rVV10's, and it had no search of its own for other sites or paths.", "PBEsol": "Converged in the same way at its own lattice constant (-1.2%), with a cutoff of 420 eV. Its points began at r²SCAN+rVV10's, and it had no search of its own for other sites or paths.", "HSE06+D3(BJ)": "Single points on r²SCAN+rVV10's structures, at 420 eV, with the search for lower electronic states. D3 has its published weights, under which its coefficients can jump along a path, so the barriers are HSE06's without it. Only each route's highest saddle was repeated.", "search": "The learned potential PET-MAD-S v1.6.0 and then PET-OMat-S v1.0.0, corrected to this case's 21 r²SCAN+rVV10 points, proposed the structures. From 8 unlike places it found 2 sites and traced 2 paths between sites. Exchange with the surface's atoms isn't covered. Every energy here is DFT's, but which sites a saddle joins, and the stability of each point in other directions, rest on that corrected potential.", "left_out": "The energies have no zero-point or thermal part, and no spin–orbit coupling. The cell is neutral, and the surface has no defects but those named."}, "known_errors": ["Against 87 measured barriers on flat faces, mostly of metals, r²SCAN+rVV10's median error is 26% (0.08 eV), more often too high than too low, which misses our mark of 20%. Between cases that share an adatom or a substrate and differ by over 0.1 eV, it has the right order in 169 of 186 pairs, with a mean error of 47% of the mean difference. The measurements have errors too, and those of different laboratories sometimes differ severalfold. Only 9 of them aren't on metals (Ge(001), Si(001), TiO2(110), graphene), and there the median error is 31% (0.09 eV), or 26% in PBEsol.", "Against 26 measured adsorption energies of metal atoms, nearly all on metals, r²SCAN+rVV10's median error is 26% (0.53 eV; always guessing the measured median gives 15%), and it binds too strongly in 21. That misses our mark of 10%.", "A harder search from other starts, begun on another potential, was made for 10 random cases of this sort. It changed 1 of 8 barriers by over 0.03 eV (+0.03 eV), and 1 more had a value in only one of the searches. Rearranged structures are only met by chance, and it met one over 0.1 eV below the usual search's lowest in none of those cases. In one its lowest site was 0.4 eV (15%) higher.", "In 5 random cases on sheets, a wider cell changed barriers by a mean of 0.01 eV (2% of their mean size) and at most 0.02 eV, and adsorption energies by a mean of 0.03 eV (1% of their mean size) and at most 0.08 eV. In 1 case the larger cell gave no barrier."], "meanings": "An adsorption energy is from the clean slab and the free atom, and is negative where the atom binds. A barrier for hopping is the highest saddle on the lowest route that was found from the adatom's lowest site to a copy of it, less that site's energy. A structure counts as rearranged, and not as a site, if an atom of the slab has left its place, or if the adatom lies over 2 Å below where it would touch the slab from above (by covalent radii).", "doubts": ["Some of these results are doubtful; see the notes after them."], "energies_eV": {"barrier for hopping, in the easiest direction": {"r²SCAN+rVV10": 1.506, "rev-vdW-DF2": 1.546, "PBEsol": 1.612, "HSE06": 1.579}, "adsorption energy": {"r²SCAN+rVV10": -3.575, "rev-vdW-DF2": -4.575, "PBEsol": -5.114, "HSE06+D3(BJ)": -3.782}}, "agreement_between_methods": ["The barrier for hopping spans 0.106 eV among these 4 methods, or 7% of their mean size.", "The adsorption energy spans 1.539 eV among these 4 methods, or 36% of their mean size.", "They agree on the sign of each energy that more than one of them gives."], "rates_per_second": {"about": "At 25, 100, 250 and 400 °C, for crossing one copy of that saddle from the site that its barrier counts from, by transition-state theory with no tunnelling or recrossing. Every method takes r²SCAN+rVV10's prefactors, which treat the adatom alone, on a held slab, as a quantum harmonic oscillator. The prefactors haven't been checked against measurements, and an error of 0.1 eV in a barrier changes a rate 49-fold at 25 °C and 5.6-fold at 400 °C.", "hopping, in the easiest direction": {"prefactor": "6.5e12, 6.4e12, 6.3e12, 6.3e12 (from vibrations of 5.7, 6.4 and 6.4 THz at the site, and 5.4 and 7.0 THz across the saddle)", "r²SCAN+rVV10": "2.3e-13, 2.9e-8, 2.0e-2, 3.3e1", "rev-vdW-DF2": "4.8e-14, 8.4e-9, 8.0e-3, 1.7e1", "PBEsol": "3.6e-15, 1.1e-9, 1.9e-3, 5.3e0", "HSE06": "1.3e-14, 3.0e-9, 3.9e-3, 9.4e0", "fastest_over_slowest": "62, 27, 10, 6.2"}}, "routes_in_r²SCAN+rVV10": {"barrier for hopping, in the easiest direction": "Routes of this height span the whole plane. On the corrected potential one of them has 2 moves, of 2.1 and 2.1 Å, and advances by (-3.7, 0.0) Å."}, "sites_and_saddles_in_r²SCAN+rVV10": {"lowest site": {"place": "the site above a chalcogen of the lower plane", "nearest_neighbours_A": "3 S at 2.32, 3 Zr at 2.94", "height_over_the_clean_slab's_outermost_atom_A": 0.73, "most_displaced_atom_of_the_slab": "S, by 0.16 Å", "adatom's_Bader_charge_e": 0.73, "adatom's_Hirshfeld_moment_muB": 0.0, "highest_filled_and_lowest_empty_level_at_the_sampled_k_points_from_the_vacuum_eV": {"r²SCAN+rVV10": [-5.85, -4.84], "HSE06+D3(BJ)": [-6.12, -4.52]}, "atoms_around_the_adatom_A": "Mo 0.00 0.00 0.00; S 0.00 2.24 -0.62; S 1.94 -1.12 -0.62; S -1.94 -1.12 -0.62; Zr 1.76 1.02 -2.12; Zr -1.76 1.02 -2.12; Zr 0.00 -2.04 -2.12; S 0.00 0.00 -3.70"}, "saddle of the hop": {"energy_over_the_lowest_site_eV": 1.506, "place": "0.9 Å from the site above Zr", "nearest_neighbours_A": "2 S at 2.30, 1 Zr at 2.61", "height_over_the_clean_slab's_outermost_atom_A": 0.57, "most_displaced_atom_of_the_slab": "S, by 0.47 Å", "adatom's_Bader_charge_e": 0.8, "adatom's_Hirshfeld_moment_muB": 1.62, "cell's_moment_muB": 2.0, "highest_filled_and_lowest_empty_level_at_the_sampled_k_points_from_the_vacuum_eV": {"r²SCAN+rVV10": [-5.32, -5.01], "HSE06+D3(BJ)": [-5.38, -4.82]}, "adatom's_rough_share_of_the_motion_along_the_path": 0.8, "atoms_around_the_adatom_A": "Mo 0.00 0.00 0.00; S 1.17 1.87 -0.65; S -1.04 -1.95 -0.67; Zr -0.77 0.43 -2.45; S -2.26 1.30 -0.49; S 2.57 -1.49 -0.41; Zr 2.75 0.50 -2.07; Zr 0.94 -2.65 -2.09; S 1.16 -0.67 -3.72"}, "other site 1": {"energy_over_the_lowest_site_eV": 0.943, "place": "the site above Zr", "nearest_neighbours_A": "3 S at 2.32, 1 Zr at 2.47", "height_over_the_clean_slab's_outermost_atom_A": 0.79, "most_displaced_atom_of_the_slab": "Zr, by 0.25 Å", "adatom's_Bader_charge_e": 0.84, "adatom's_Hirshfeld_moment_muB": 0.0, "highest_filled_and_lowest_empty_level_at_the_sampled_k_points_from_the_vacuum_eV": {"r²SCAN+rVV10": [-5.31, -4.79]}, "atoms_around_the_adatom_A": "Mo 0.00 0.00 0.00; S 1.90 1.10 -0.75; S 0.00 -2.19 -0.75; S -1.90 1.10 -0.75; Zr 0.00 0.00 -2.47; S -3.64 -2.10 -0.78; S 0.00 4.21 -0.78; S 3.64 -2.10 -0.78"}}, "clean_surface": {"band_edges_on_a_Γ_centred_3x3_mesh_from_the_vacuum_eV": {"r²SCAN+rVV10": [-6.8, -5.26], "HSE06+D3(BJ)": [-7.11, -5.08]}, "the_same_at_the_k_points_of_the_adatom's_runs,_which_can_miss_the_edges": {"r²SCAN+rVV10": [-6.8, -5.27], "HSE06+D3(BJ)": [-7.11, -5.08]}}, "free_atom": {"moment_muB": {"r²SCAN+rVV10": 6.0, "rev-vdW-DF2": 6.0, "PBEsol": 6.0, "HSE06+D3(BJ)": 6.0}}, "notes_on_the_results": {"doubts": ["In r²SCAN+rVV10, rev-vdW-DF2, PBEsol and HSE06+D3(BJ) the spin differs between a site and its saddle. The barrier assumes that it changes freely, and a crossing of the two states elsewhere on the path could lie higher."]}, "run_times": ["r²SCAN+rVV10 scan of a sheet's lattice constant in the DFT code (3 atoms): 15 s on 8 vCPUs (AMD EPYC).", "r²SCAN+rVV10 relaxation of a clean slab (48 atoms): 91 s on 16 vCPUs (AMD EPYC).", "search for sites and paths on the learned potential PET-MAD-S v1.6.0 (49 atoms): 132 s on 8 vCPUs (AMD EPYC).", "r²SCAN+rVV10 single points that steer the search in the DFT code, 4 runs (49 atoms): 127 to 312 s each on 16 vCPUs (AMD EPYC, AMD EPYC 9755, Intel Xeon).", "search for sites and paths on the learned potential PET-OMat-S v1.0.0, corrected to the DFT points so far, 3 runs (49 atoms): 93 to 176 s each on 8 vCPUs (AMD EPYC, Intel Xeon).", "r²SCAN+rVV10 points that settle a minimum, and its search for lower states, in the DFT code, 2 runs (49 atoms): 410 to 1,949 s each on 16 vCPUs (Intel Xeon).", "r²SCAN+rVV10 points that settle a saddle, and its search for lower states, in the DFT code (49 atoms): 661 s on 16 vCPUs (Intel Xeon).", "r²SCAN+rVV10 single point of a clean slab, with the search for lower states, in the DFT code (48 atoms): 91 s on 16 vCPUs (AMD EPYC).", "r²SCAN+rVV10 states of a free atom in the DFT code (1 atoms): 25 s on 8 vCPUs (AMD EPYC).", "r²SCAN+rVV10 single point of a clean slab, for its band edges, in the DFT code (48 atoms): 8 s on one H200.", "r²SCAN+rVV10 single points for the adatom's vibrations in the DFT code, 2 runs (49 atoms): 168 to 338 s each on 16 vCPUs (AMD EPYC, Intel Xeon).", "rev-vdW-DF2 scan of a sheet's lattice constant in the DFT code (3 atoms): 20 s on 8 vCPUs (AMD EPYC).", "rev-vdW-DF2 relaxation of a clean slab, 2 runs (48 atoms): 13 to 60 s each on 16 vCPUs (AMD EPYC).", "rev-vdW-DF2 single point of a clean slab, with the search for lower states, in the DFT code (48 atoms): 45 s on 16 vCPUs (AMD EPYC).", "rev-vdW-DF2 states of a free atom in the DFT code (1 atoms): 18 s on 8 vCPUs (AMD EPYC).", "rev-vdW-DF2 points that settle a minimum, and its search for lower states, in the DFT code (49 atoms): 282 s on 16 vCPUs (Intel Xeon).", "rev-vdW-DF2 points that settle a saddle, and its search for lower states, in the DFT code (49 atoms): 642 s on 16 vCPUs (Intel Xeon).", "PBEsol scan of a sheet's lattice constant in the DFT code (3 atoms): 11 s on 8 vCPUs (AMD EPYC).", "PBEsol relaxation of a clean slab, 2 runs (48 atoms): 12 to 39 s each on 16 vCPUs (AMD EPYC).", "PBEsol single point of a clean slab, with the search for lower states, in the DFT code (48 atoms): 30 s on 16 vCPUs (AMD EPYC).", "PBEsol states of a free atom in the DFT code (1 atoms): 10 s on 8 vCPUs (AMD EPYC).", "PBEsol points that settle a minimum, and its search for lower states, in the DFT code (49 atoms): 291 s on 16 vCPUs (Intel Xeon).", "PBEsol points that settle a saddle, and its search for lower states, in the DFT code (49 atoms): 264 s on 16 vCPUs (Intel Xeon).", "HSE06+D3(BJ) single point of a clean slab, with the search for lower states, in the DFT code (48 atoms): 27 s on one H200.", "HSE06+D3(BJ) states of a free atom in the DFT code (1 atoms): 21 s on 8 vCPUs (AMD EPYC).", "HSE06+D3(BJ) single point of a clean slab, for its band edges, in the DFT code (48 atoms): 14 s on one H200.", "HSE06+D3(BJ) single points, with the search for lower states, in the DFT code (49 atoms): 42 s on one H100."]}